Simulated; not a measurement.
{"formula": "CuMn2(PO4)3", "space_group": "P-1", "property": "lattice thermal conductivity", "of": {"temperature_K": 600}, "method": {"name": "the phonons' Boltzmann equation with three-phonon, four-phonon and isotope scattering but none by spins, and wave-like tunnelling between branches, on forces from r²SCAN+U", "program": "The DFT code, phono3py 4.13 and FourPhonon 1.3, with our own scripts for the force constants", "known_error": "In our tests near 300 K, some in PBEsol, crystals that were too anharmonic for this method or had imaginary modes came out at 0.3 to 4 times the measured value."}, "notes": ["The crystal is taken as perfectly ordered, and any mixing of its elements on one kind of site, as in a solid solution, would usually lower the conductivity, and greatly if their masses differ widely.", "The forces are those of the ferrimagnetic state that was calculated, at 0 K. Heat that the spins carry is left out, and so is their scattering of phonons. That scattering would lower the lattice's part, above all where the spins are disordered. In our test at 300 K, MnF₂, MnO and MnTe, and NiO and Fe₂O₃ with a U, came out at 0.7 to 1.4 times their measured conductivities, but Cr₂O₃ at 3.4 times.", "An element's sites are numbered in the order in which the structure lists them.", "Wavevectors q are in the reciprocal axes of the conventional cell.", "The remaining notes are on the crystal's structure and ground state.", "r²SCAN binds monovalent Cu in oxides too weakly against divalent Cu and the metal, by about 0.1 eV for each Cu atom in our test against measurement. So it makes Cu₂O unstable against CuO and Cu, though the real one is stable.", "r²SCAN+U can choose the wrong magnetic order, or give one to a crystal that really has none.", "With a U, an order of the d orbitals can distort a crystal far more than it really does."], "caution": "Some of these results are doubtful; see the notes after them.", "values": {"conductivity_W_per_m_K": null}, "structure": {"cell": {"a": 8.076, "b": 8.341, "c": 8.351, "alpha": 60.43, "beta": 61.3, "gamma": 87.26}, "sites": [["Cu", "1a", 0, 0, 0], ["Cu", "1e", 0.5, 0.5, 0], ["Mn", "2i", 0.0603, 0.3525, 0.2953], ["Mn", "2i", 0.4307, 0.1385, 0.7166], ["P", "2i", 0.2425, 0.0472, 0.1985], ["P", "2i", 0.2601, 0.7627, 0.7699], ["P", "2i", 0.2755, 0.4763, 0.4661], ["O", "2i", 0.0552, 0.689, 0.8366], ["O", "2i", 0.0729, 0.8843, 0.3946], ["O", "2i", 0.0945, 0.4917, 0.6326], ["O", "2i", 0.2228, 0.0931, 0.9991], ["O", "2i", 0.2365, 0.919, 0.8298], ["O", "2i", 0.2533, 0.2324, 0.1964], ["O", "2i", 0.2623, 0.4888, 0.2817], ["O", "2i", 0.2939, 0.2725, 0.5902], ["O", "2i", 0.3347, 0.6072, 0.8909], ["O", "2i", 0.392, 0.8651, 0.5234], ["O", "2i", 0.4444, 0.0147, 0.1518], ["O", "2i", 0.4547, 0.6338, 0.3488]], "relaxed_in": "r²SCAN+U (U = 1.7 eV on Mn)", "starting_structure": "a calculated one from the Alexandria database"}, "ground_state": {"method": "r²SCAN+U", "program": "dft", "energy_above_hull_meV_per_atom": 50, "magnetic_order": "ferrimagnetic", "kind_of_order_is_decided_in_this_method": false}, "notes_on_the_results": {"notes": ["The conductivity isn't settled, since at 600 K the calculated widths of its phonons are on average 9.4% of their frequencies, and we trust this perturbation theory only up to 8%. Without four-phonon scattering, whose calculated rates are unsure once they are so high, the mean width would be 6.1%. The fitted force constants give no imaginary phonon.", "The solution itself came to 1.44 W/(m K), as a mean over directions. That and the figures below may be far off, and count as no values. In our tests, crystals that were too anharmonic mostly came out at 0.4 to 0.9 times their measured conductivities, but CuI at 4 times. The force constants were fitted to the forces in 142 randomly displaced supercells, with Born charges found by perturbation theory with PBEsol+U, on the crystal as relaxed in that, with a U of 7 eV on Cu and 3.9 eV on Mn.", "By direction, the solution came to 1.55 W/(m K) along a, 1.59 along b and 1.45 along c, and its principal values are 1.09, 1.51 and 1.72. The lowest lies 24° from the normal to a and b.", "The heat capacity is 3.10 MJ/(m³ K). In displacements as large as classical thermal motion's, the cubic forces are 20% of the harmonic ones. The strongest bonds set that figure, which says little of a loosely held atom. Over all the modes, most of which carry little heat, the phonons' widths are on average 9.4% of their frequencies, and would be 6.1% without four-phonon scattering. Four-phonon collisions make 26% of the scattering of those that carry the heat.", "Half of the heat is carried by phonons below 112 cm⁻¹, and nine tenths below 521, in a spectrum that reaches 1226 and whose widest gap runs from 678 to 823. Half is carried by free paths of over 0.62 nm, in modes that hold 3.6% of the heat capacity. Half is carried by phonons that are faster than 1.9 km/s, and half by those that live longer than 0.36 ps. These medians follow whichever modes still carry the heat, so more scattering can raise them.", "By frequency, in steps of 100 cm⁻¹ from zero, the shares of the heat are 46, 18, 12, 9, 4, 4 and 2%, with 5% above 700. By branch, counted from the lowest at each wavevector, the first 6 carry 12, 20, 5, 7, 1 and 1%, and the other 102 together 55%.", "These are the 8 modes with the largest shares of the heat on this mesh of 125 wavevectors, each with its number of equivalent wavevectors, its frequency, speed and lifetime, and their joint share: branch 4 at q = (1/5, 0, 0), ×2, 67 cm⁻¹, 6.3 km/s, 1.7 ps, 5.0%; branch 2 at q = (0, 1/5, 1/5), ×2, 39 cm⁻¹, 3.8 km/s, 3.4 ps, 3.7%; branch 2 at q = (1/5, 0, 1/5), ×2, 42 cm⁻¹, 4.2 km/s, 2.6 ps, 3.4%; branch 2 at q = (0, 0, 1/5), ×2, 38 cm⁻¹, 3.2 km/s, 3.7 ps, 2.7%; branch 2 at q = (0, 1/5, 0), ×2, 36 cm⁻¹, 3.7 km/s, 2.0 ps, 2.0%; branch 2 at q = (1/5, 1/5, 1/5), ×2, 48 cm⁻¹, 3.8 km/s, 1.8 ps, 1.8%; branch 1 at q = (1/5, 0, 0), ×2, 28 cm⁻¹, 2.8 km/s, 2.9 ps, 1.7%; branch 2 at q = (1/5, 0, 0), ×2, 36 cm⁻¹, 3.5 km/s, 1.6 ps, 1.5%. The modes nearest Γ also stand for the longer waves that the mesh misses, so their shares, and those of the lowest frequencies, depend on the mesh. The four-phonon rates are sampled at random, so the lifetime and share of a mode that is scattered mostly that way can be far off.", "It would be 14% higher without four-phonon scattering, the same with one isotope of each element, and the same by relaxation times, which treat every collision as resisting the flow. Tunnelling between modes gives 73% of it, or 1.0 W/(m K), which is left out of the shares of the heat above. Our own correction for the longest sound waves, which phono3py's mesh samples poorly, gives 4% of the conductivity. In grains of 100 nm, whose walls scatter every phonon, it is 1.43 W/(m K), or 99% as much. That includes 1.0 W/(m K) of tunnelling, which was calculated again with the walls' scattering added to the modes' widths. Of the heat in those grains, tunnelling aside, half is carried below 122 cm⁻¹ and nine tenths below 529, and the lowest three branches carry 35%. With tunnelling, the conductivity within such a grain is 1.53 W/(m K) along a, 1.58 along b and 1.44 along c. Tunnelling isn't calculated again for the mean values without four-phonon scattering and with one isotope of each element, but is held at 1.0 W/(m K).", "By the fitted force constants, the lowest optical mode at Γ is 69 cm⁻¹, with 82% of its kinetic energy on O (19% on O11 and 13% on O8) and 13% on Mn; and the lowest mode of the waves that double the cell, at q = (0, 1/2, 1/2), is 37 cm⁻¹, with 53% of its kinetic energy on O, 22% on P (13% on P3) and 19% on Mn (12% on Mn1). Under 40 cm⁻¹ the fit can be off by tens of cm⁻¹, and can hide a weak instability. A mode can be low because its atoms are heavy, so these shares needn't show which atom is held most loosely.", "At 600 K its phonons are strongly damped. Heat then also shifts their frequencies, which is left out, and can change the value by a third or more.", "A separate calculation of its harmonic spectrum, by frozen waves, found no imaginary mode at its own wavevectors.", "The remaining notes are on the crystal's structure and ground state.", "The crystal's relaxation moved far from the starting structure.", "The crystal's relaxation began in space group R-3c with 36 atoms in the primitive cell, and didn't keep that symmetry.", "The magnetic order is undecided, since the lowest states are too close to rank with confidence.", "The crystal has moments on Cu, which has no U, and in our tests on such compounds the gap in r²SCAN+U was typically a third of HSE06's."]}, "run_times": {"this_property": ["Drawing of randomly displaced supercells: 7 s on 4 vCPUs (AMD EPYC).", "r²SCAN+U single point, 146 runs (spin-polarised): from 19 s (108 atoms, 4 k-points) to 5.2 min (180 atoms, 4 k-points) on 16 vCPUs, summing to 3.7 h.", "PBEsol+U single point, 4 runs (36 atoms, spin-polarised): from 15 s (3×3×3 k-mesh) to 88 s (192 k-points) on 16 vCPUs, summing to 2.8 min.", "PBEsol+U search for the lowest filling of the orbitals (36 atoms, 8 k-points, spin-polarised, light settings): 33 s on 4 vCPUs (Intel Xeon).", "PBEsol+U relaxation (36 atoms, 48 k-points, spin-polarised, 8 steps): 61 s on 16 vCPUs (AMD EPYC).", "PBEsol+U single point with band energies, 2 runs (36 atoms, 5×5×5 k-mesh, spin-polarised): 51 s (bands at 66 k-points) and 2.6 min (bands at 232 k-points) on 16 vCPUs (Intel Xeon).", "PBEsol+U DFPT permittivity and Born charges with their ground state (36 atoms, 4×4×4 k-mesh, further k-points of its own for the field's response, spin-polarised): 5.2 min on 16 vCPUs (Intel Xeon).", "phono3py and FourPhonon, phonon Boltzmann transport with three-phonon scattering and randomly sampled four-phonon processes, after a fit of force constants to given forces (36 atoms, 125 three-phonon q-points): 49 min on 32 vCPUs (AMD EPYC).", "Together these used 89 vCPU-hours."]}}